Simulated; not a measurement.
{"formula": "ZrIr3", "space_group": "Pm-3m", "property": "vacancy", "of": {"defect": "Zr vacancy", "charge": 0}, "method": {"name": "r²SCAN supercell, relaxed in a fixed cell", "program": "dft", "known_error": "In 25 pure metals the vacancy's energy was 0.3 eV from the measured one on average and up to 1.1 eV off; no alloy or metallic compound was checked, and of magnetic compounds only two oxides, whose O vacancies were 0.3 and 0.9 eV too high."}, "notes": ["It is in a supercell of 48 atoms that repeats every 9.7 Å.", "In the compound the chemical potential of Zr is at most its element's, and wherever it is lower, the vacancy costs less by as much.", "The values leave out spin–orbit coupling."], "values": {"formation_energy_with_its_atom_put_in_its_element_eV": 6.46, "the_same_with_no_atom_moved_eV": 6.85, "element_as": "ω-Zr (space group P6/mmm, lower in r²SCAN than its usual form)", "change_of_net_moment_muB": 0.0}, "structure": {"cell": {"a": 3.955}, "sites": [["Zr", "1a", 0, 0, 0], ["Ir", "3c", 0, 0.5, 0.5]], "relaxed_in": "r²SCAN", "starting_structure": "a measured one from the Crystallography Open Database"}, "ground_state": {"method": "r²SCAN", "program": "dft", "energy_above_hull_meV_per_atom": 0, "magnetic_order": "none"}, "notes_on_the_results": {"notes": ["Relaxing moves the nearest atoms: 12 Ir by 0.08 Å inwards.", "A learned potential (PET-OMat) gave DFT its first guess, and found no other low minimum by pushing the atoms around this vacancy."]}, "run_times": {"this_property": ["The learned potential PET-OMat, relaxations of a supercell with a vacancy (47 atoms, 1 defect position): 28 s on 16 vCPUs (AMD EPYC).", "r²SCAN relaxation in a fixed cell, 2 runs (3×3×3 k-mesh, 4 steps): 27 s (47 atoms) and 30 s (48 atoms) on 16 vCPUs (AMD EPYC).", "r²SCAN single point, 4 runs (47 atoms): from 21 s (3×3×3 k-mesh) to 89 s (6×6×6 k-mesh) on 16 vCPUs (AMD EPYC), summing to 3.3 min.", "r²SCAN single point, 2 runs (4 atoms): 7 s (324 k-points) and 25 s (2,592 k-points) on 4 vCPUs (AMD EPYC).", "Together these used 77 vCPU-minutes.", "Its runs, timed or not, include those on the perfect crystal, but not any shared ones behind its element's energy."]}}